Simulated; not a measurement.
{"formula": "CuGaS2", "space_group": "I-42d", "property": "the electronic and static permittivities, Born charges and optical vibrations at Γ", "method": {"name": "the dielectric response, starting from the crystal as relaxed in LDA", "program": "our DFT code", "run_in": "LDA", "as_run": ["Our DFT code calculated the response to a field and the vibrations at Γ by perturbation theory in LDA, for the relaxed crystal. The k-mesh may be coarse for the vibrations. It wasn't refined further, since a small error in their forces would change the static permittivity by under 4%."], "by_quantity": ["birefringence: LDA, of the electrons alone, at long wavelengths; in size", "refractive index: LDA, of the electrons alone, at long wavelengths"], "in_general": "Perturbation theory gives the electronic permittivity and, except in most magnets, the Born charges. Where it can't take the ground state's functional, another stands in. Harmonic vibrations give the ions' part. Against measurements, r²SCAN's electronic permittivity was typically 5% off (HSE06's 2%), at worst 31% high or 66% low, and the top frequency 3%. Across 120 crystals, r²SCAN's static permittivity was typically 4% off below 20, and 21% above. Our DFT code gives the electrons' response and force constants. A repeat uses VASP. Our own scripts take slopes where runs give only forces or Berry phases, impose symmetry and sum rules, find the modes, and apply Gonze and Lee's formulas.", "caveats": ["In our tests r²SCAN's ε∞ was 7% above measurement in GaAs, but 29% in Cu₂O, whose band edge has d states."]}, "notes": ["Our DFT code calculated the response to a field and the vibrations at Γ by perturbation theory in LDA, for the relaxed crystal. The k-mesh may be coarse for the vibrations. It wasn't refined further, since a small error in their forces would change the static permittivity by under 4%."], "caution": "Some of these results are doubtful; see the notes after them.", "values": {"electronic_permittivity": 8.8, "static_permittivity": 11.0, "refractive_index": 2.967, "birefringence": 0.0, "lowest_optical_vibration_at_Γ_in_cm⁻¹": 89, "highest_vibration_at_Γ_without_the_longitudinal_shift_in_cm⁻¹": 367, "highest_vibration_at_Γ_with_the_longitudinal_shift_in_cm⁻¹": 390}, "structure": {"cell": {"a": 5.224, "c": 10.385}, "sites": [["Cu", "4a", 0, 0, 0], ["Ga", "4b", 0, 0, 0.5], ["S", "8d", 0.2442, 0.25, 0.125]], "relaxed_in": "LDA", "starting_structure": "a measured one from the Crystallography Open Database"}, "notes_on_the_results": {"notes": ["Electronic permittivity ε∞, with the ions held: 8.80 in the plane of a and b and 8.80 along c, with a mean of 8.80. Well below the gap and above the vibrations, the mean gives a refractive index of 2.967, and the birefringence is 0.000. In LDA, whose gaps are usually too narrow, the least direct gap is only 0.90 eV, so the index and the figures that follow from it may be too large. In our tests r²SCAN's ε∞ was 7% above measurement in GaAs, but 29% in Cu₂O, whose band edge has d states.", "Born charges in e, as means over directions: Cu +0.56, Ga +2.70, S −1.63 (principal values −2.56, −1.39 and −0.93).", "Static permittivity, with the ions free and the cell held: 10.7 in the plane of a and b and 11.4 along c, with a mean of 11.0. Of the 2.15 that the ions add to the mean, 0.61 comes from the vibration at 340 cm⁻¹ (kinetic energy 71% S and 26% Ga), 0.47 from that at 294 cm⁻¹ (75% S and 18% Cu) and 0.43 from that at 282 cm⁻¹ (71% S and 20% Cu). The lowest vibration that adds 0.1 or more is at 107 cm⁻¹ (47% Cu, 40% Ga and 13% S), and adds 0.14. The polar vibrations' mean frequency, weighted by what each adds and taken over inverse squares, is 256 cm⁻¹.", "Optical vibrations at Γ, without the longitudinal shift, in cm⁻¹: 89* (×2), 107*, 116, 122* (×2), 182* (×2), 204, 282*, 294* (×2), 317, 321, 340* (×2), 349, 357* (×2), 366, 367*. Those marked * are infrared-active. The lowest one's kinetic energy is 69% Cu, 18% S and 13% Ga, and the highest one's 83% S and 16% Ga. With the field that a long polar wave brings, the highest frequency in any direction is 390 cm⁻¹, and that vibration's kinetic energy is 78% S and 22% Ga."], "on_the_method": {"caveats": ["In LDA, whose gaps are usually too narrow, the least direct gap is only 0.90 eV, so the index and the figures that follow from it may be too large."]}}, "run_times": {"this_calculation": ["Our DFT code, LDA DFPT Γ-point phonons, permittivity and Born charges with their ground state (8 atoms, 147 k-points, 256-point k-mesh for the field's response in a reduced basis): 2.2 min on 4 vCPUs (AMD EPYC).", "Our DFT code, LDA DFPT permittivity and Born charges with their ground state (8 atoms, 600 k-points, 2,304-point non-uniform k-mesh for the field's response in a reduced basis): 2.5 min on 16 vCPUs (AMD EPYC).", "Together these used 50 vCPU-minutes."]}}